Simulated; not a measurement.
{"formula": "Fe2Pd3Cu3", "space_group": "Immm", "property": "electric field gradients and quadrupole couplings", "method": {"name": "r²SCAN", "program": "our DFT code", "known_error": "In our tests on 74 crystals, none a known magnet or with a U, 83 quadrupole couplings lay typically 10% from the measured ones, but small ones can be far off, and in four salts with nearly degenerate d orbitals Fe's Mössbauer splittings were mostly 1.6 to 3 times too large."}, "notes": ["The gradients are for atoms at rest. Vzz is the tensor's principal value of largest size. A coupling is the size of eQVzz/h, for the isotope's tabulated quadrupole moment Q (Stone, IAEA, INDC(NDS)-0833, 2021). A site's number counts its element's sites in the structure's order.", "The gradients are those of the magnetic state, whose order, uneven filling of the orbitals or slight distortion can give a site a gradient or an asymmetry that the structure's symmetry forbids. Where it makes a site's atoms differ, the largest is given. An NQR line leaves out the hyperfine field of that order, which would split it.", "The remaining notes are on the crystal's structure and ground state.", "r²SCAN puts the magnetic metals Cr, Fe and Co too low in energy beside many of their compounds, so one that has been made can seem unstable, most of all where that element is among its competing phases.", "r²SCAN can give a metal moments that are too large, or that the real one lacks, and can choose the wrong order."], "caution": "Some of these results are doubtful; see the notes after them.", "values": {"sites": {"Fe": {"Vzz_1e21_V_per_m2": 4.53, "asymmetry": 0.03}, "Pd1": {"Vzz_1e21_V_per_m2": 2.41, "asymmetry": 0.01, "isotope": "105Pd", "quadrupole_coupling_size_MHz": 38.5, "highest_NQR_line_MHz": 11.6}, "Pd2": {"Vzz_1e21_V_per_m2": 2.48, "asymmetry": 0.12, "isotope": "105Pd", "quadrupole_coupling_size_MHz": 39.5, "highest_NQR_line_MHz": 11.8}, "Cu1": {"Vzz_1e21_V_per_m2": 1.7, "asymmetry": 0.44, "Vzz_axis": "along c", "isotope": "63Cu", "quadrupole_coupling_size_MHz": 9.06, "highest_NQR_line_MHz": 4.67}, "Cu2": {"Vzz_1e21_V_per_m2": 1.49, "asymmetry": 0.04, "Vzz_axis": "along c", "isotope": "63Cu", "quadrupole_coupling_size_MHz": 7.95, "highest_NQR_line_MHz": 3.98}}}, "structure": {"cell": {"a": 3.539, "b": 3.818, "c": 15.436}, "sites": [["Fe", "4i", 0, 0, 0.251], ["Pd", "2a", 0, 0, 0], ["Pd", "4j", 0.5, 0, 0.3711], ["Cu", "2c", 0.5, 0.5, 0], ["Cu", "4j", 0.5, 0, 0.1271]], "relaxed_in": "r²SCAN", "starting_structure": "a calculated one from the Alexandria database"}, "ground_state": {"method": "r²SCAN", "program": "our DFT code", "energy_above_hull_meV_per_atom": 62, "magnetic_order": "ferromagnetic"}, "notes_on_the_results": {"notes": ["By Löwdin's projections, Cu1's d orbitals hold 9.78 electrons, and dxy + dx²−y² − (dxz + dyz)/2 − dz² is 0.00, with z along the axis of Vzz; Cu2's d orbitals hold 9.75 electrons, and dxy + dx²−y² − (dxz + dyz)/2 − dz² is +0.02, with z along the axis of Vzz. These counts move charge from anions to cations, so they compare only between sites with like neighbours, and to about 0.03 electron. A positive imbalance makes Vzz more positive, but uneven p orbitals, which aren't counted, often outweigh it.", "The gradient at Pd1 and Pd2 is what is left of large parts that cancel. In our repeats of gradients over 0.3 × 10²¹ V/m² that passed our other checks, our DFT code's and VASP's sizes differed by over a quarter at 3 of 36 sites of Pd and 12 of 55 of Pt.", "At Fe, Pd1 and Pd2, a coarser mesh of k-points may change the gradient by up to a quarter, or by 0.04 × 10²¹ V/m² where it is small."]}, "run_times": {"this_property": ["Our DFT code, r²SCAN single point with electric field gradients, 2 runs (8 atoms, spin-polarised): 75 s (1,728 k-points) and 2.0 min (4,096 k-points) on 16 vCPUs (AMD EPYC).", "Our DFT code, r²SCAN single point (8 atoms, 1,024 k-points, spin-polarised): 61 s on 16 vCPUs (AMD EPYC).", "Together these used 68 vCPU-minutes."]}}